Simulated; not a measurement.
{"property": "formation energy and charge levels of a defect in a 2D semiconductor or insulator", "host": "monolayer MoS₂ (2H)", "formula": "MoS2", "defect": "Cu on a site of Mo beside an adatom of H", "symbol": "Cu_Mo–H_ad", "series": ["Atoms on a site of Mo, beside an adatom of H, in monolayer MoS₂, with what is put in changing", "Monolayers with Cu on the site of a cation beside H as an adatom, with the host changing"], "method": "Plane-wave PAW DFT in our DFT code, on a free-standing monolayer that repeats only in its plane, with no symmetry and no vibrations. r²SCAN+rVV10 made 138 rough relaxations in a cell of 48 sites at one k-point, from different sites, remade bonds, random moves and net spins, and from the lowest neutral shapes among 120 relaxations in a learned potential. The search had no starts from the learned potential PET-MAD. In 3,051 other cases its starts gave a neutral form over 0.1 eV (4% of a typical gap) below the other first starts' in 1.0%, and such a form of another defect in 2.4%. That test covered only neutral states. r²SCAN+rVV10 relaxed the lowest few at each charge in the main cell of 108 sites at Γ, and HSE06, which has no dispersion here, relaxed the lowest few of those, and each charge's shape at the next. r²SCAN+rVV10 also tried HSE06's lowest. rev-vdW-DF2 relaxed only r²SCAN+rVV10's lowest, or failing that HSE06's. Each of these three functionals has its own lattice, which is held. Forces were brought under 0.025 eV/Å. The charges from −2 to +2 were tried. The screened hybrid is a single point on HSE06's structure. It is r²SCAN with a share of exact exchange that follows the sheet's calculated screening, from 6% at short range to 100% at long range. Spin–orbit coupling is only in the values that name it, which are single points with any moment along the normal. Each listed charge's lowest state in the main cell was tested by our DFT code's search for lower electronic states. A charged cell is corrected to a lone defect by our own form of the dielectric-slab correction (after Komsa and others, Phys. Rev. X 4, 031044), with r²SCAN+rVV10's static polarisabilities and the far atoms' potentials. The large cell has 243 sites.", "lab_check_and_known_error": "This kind missed its lab check for levels, sites and ionisation energies, and passed it for the type of doping. The levels were measured by tunnelling in Mo and W dichalcogenides on substrates, while these sheets are free, and are themselves uncertain by 0.1 to 0.35 eV. With spin–orbit shifts added, HSE06's one-electron levels missed 21 measured depths by 0.30 eV on average (14% of the gap, against a mark of 10%), mostly by being shallower, and ordered 87% of clearly different pairs rightly. Its charge transition levels missed 12 by 0.29 eV (15%), the screened hybrid's by 0.27 (14%), and both ordered only 55% rightly. HSE06 had the measured type of doping in 24 of 26 cases, and the site, shape or spin in 10 of 14, some of them measured on thicker crystals, and two hosts' ionisation energies missed by 3% on average. Before doubtful measurements were set aside those were 25 of 29, 10 of 15 and, for three hosts, 6%. No formation energy was checked against a measurement. In r²SCAN+rVV10, and mostly in Mo and W dichalcogenides, a cell about twice as large moved formation energies and levels by 0.02 eV on average (under 1% of the mean energy or gap), though a shallow carrier's can move by 0.2. In that functional VASP repeated 49 formation energies to 0.02 eV on average (0.7% of their mean size), and 99 levels to under 0.01 eV (0.3% of the gap). In 59 cases from across this kind, a search with three times the starts found an HSE06 state that was over 0.1 eV lower (4% of a typical gap) at 10 of 195 charges, by up to 0.85 eV, though at none in a Mo or W dichalcogenide.", "definitions": "A defect counts as named while its guests stay near their sites and no other atom leaves its own by most of a bond. Other defects of the same atoms, such as swaps, weren't searched in full. Charge transition levels are thermodynamic, between the lowest shapes and spins found at each charge, and include the weakly screened energy of charging a sheet in vacuum. Of the band gaps, only the screened hybrid's and G₀W₀'s have that energy too, so a level just beyond another method's edge (a negative depth) can be inside a free sheet's gap. The screened hybrid's depths can be a few tenths of an eV too large, as its gap is mostly wider than G₀W₀'s and lacks spin–orbit coupling. A substrate or a dielectric would narrow the gap, and make donors and acceptors shallower. A carrier spreads over the cell if its mean weight on the outer half of the atoms is over 60% of that on all. A charge that is only such a carrier isn't counted, and a method that doesn't hold a charge has no value for its levels. A defect that is positive at mid-gap acts as a donor, and one that is negative as an acceptor, while a neutral one may still be a deep trap. There two charges are given where a level lies within 0.1 eV, and a neutral defect's spread carrier counts as given up. The screening length is 2π times the in-plane polarisability. One-electron levels are Kohn–Sham eigenvalues above that method's valence band, aligned by the far atoms with no charge correction. They're among the ten bands on either side of the last filled one, less those that spread over the cell. Without spin or spin–orbit coupling each holds two electrons. HSE06's solid reservoirs have r²SCAN+rVV10's cells, which are scaled to its own minimum unless they hold layers, chains or molecules. In a limit that is rich in one of the host's elements, the monolayer sets the other's, and no further compound is considered. A method in which the monolayer is unstable against its elements has no such limits. Heights count from the bent sheet, and nearest atoms are in Å from the defect's middle, with z along the normal. Moments are Hirshfeld's. A small v is a vacancy.", "notes": ["Cu_Mo–H_ad(+1) has another spin within 0.05 eV in HSE06, so its spin is undecided.", "In HSE06 the level to the charge +2 lies well inside the valence band, and isn't listed.", "In the screened hybrid the charge -2 is stable over less than 0.15 eV, which is within the method's error."], "host_values": {"lattice_constants_Å": {"HSE06": [3.15], "r²SCAN+rVV10": [3.172], "rev-vdW-DF2": [3.17]}, "bonds_in_HSE06_Å": {"Mo–S": [2.39]}, "band_gap_eV": {"HSE06": 2.22, "screened hybrid": 2.75, "r²SCAN+rVV10": 1.77, "rev-vdW-DF2": 1.73, "r²SCAN+rVV10 with spin–orbit coupling": 1.73, "G₀W₀ from r²SCAN, on HSE06's structure": 2.49}, "valence_band_from_the_vacuum_eV": {"HSE06": -6.38, "screened hybrid": -6.66, "r²SCAN+rVV10": -6.16, "rev-vdW-DF2": -6.16, "r²SCAN+rVV10 with spin–orbit coupling": -6.12}, "static_screening_length_in_r²SCAN+rVV10_Å": 42.2, "formation_energy_eV_per_formula_unit": {"HSE06": -2.92, "r²SCAN+rVV10": -2.78, "rev-vdW-DF2": -2.68}}, "formation_energy_when_neutral_eV": {"from fcc Cu, H₂ gas and bcc Mo": {"HSE06": 5.75, "r²SCAN+rVV10": 5.35, "rev-vdW-DF2": 5.53, "r²SCAN+rVV10 in the large cell": 5.36}, "on the two limits": "They are lower bounds, since a guest's own compounds with the host's elements may form first, which can raise them by several eV.", "Mo-rich, with Cu from fcc Cu and H from H₂ gas": {"HSE06": 5.75, "r²SCAN+rVV10": 5.35, "rev-vdW-DF2": 5.53}, "S-rich, with Cu from fcc Cu and H from H₂ gas": {"HSE06": 2.83, "r²SCAN+rVV10": 2.58, "rev-vdW-DF2": 2.85}}, "energy_to_part_it_into_its_two_neutral_defects_eV": {"HSE06": 2.32, "r²SCAN+rVV10": 2.24, "rev-vdW-DF2": 2.22}, "charge_with_the_Fermi_level_at_mid_gap": {"HSE06": "0", "screened hybrid": "0", "r²SCAN+rVV10": "0", "rev-vdW-DF2": "0"}, "charges_stable_within_the_gap": {"HSE06": [1, 0, -1], "screened hybrid": [1, 0, -1, -2]}, "charge_transition_levels": [{"transition": "(+1/0)", "from_the_vacuum_eV": {"HSE06": -5.95, "screened hybrid": -5.93, "r²SCAN+rVV10": -5.92, "rev-vdW-DF2": -5.88, "r²SCAN+rVV10 with spin–orbit coupling": -5.91, "r²SCAN+rVV10 in the large cell": -5.93}, "above_the_valence_band_eV": {"HSE06": 0.42, "screened hybrid": 0.73, "r²SCAN+rVV10": 0.24, "rev-vdW-DF2": 0.28, "r²SCAN+rVV10 with spin–orbit coupling": 0.21, "r²SCAN+rVV10 in the large cell": 0.23}, "below_the_conduction_band_eV": {"HSE06": 1.8, "screened hybrid": 2.02, "r²SCAN+rVV10": 1.53, "rev-vdW-DF2": 1.44, "r²SCAN+rVV10 with spin–orbit coupling": 1.52, "r²SCAN+rVV10 in the large cell": 1.54}}, {"transition": "(0/-1)", "from_the_vacuum_eV": {"HSE06": -4.86, "screened hybrid": -4.86, "r²SCAN+rVV10": -4.9, "rev-vdW-DF2": -5.02, "r²SCAN+rVV10 with spin–orbit coupling": -4.9, "r²SCAN+rVV10 in the large cell": -4.92}, "above_the_valence_band_eV": {"HSE06": 1.51, "screened hybrid": 1.8, "r²SCAN+rVV10": 1.26, "rev-vdW-DF2": 1.14, "r²SCAN+rVV10 with spin–orbit coupling": 1.22, "r²SCAN+rVV10 in the large cell": 1.25}, "below_the_conduction_band_eV": {"HSE06": 0.71, "screened hybrid": 0.96, "r²SCAN+rVV10": 0.51, "rev-vdW-DF2": 0.59, "r²SCAN+rVV10 with spin–orbit coupling": 0.51, "r²SCAN+rVV10 in the large cell": 0.52}}, {"transition": "(-1/-2)", "from_the_vacuum_eV": {"HSE06": -3.94, "screened hybrid": -3.95, "r²SCAN+rVV10": -3.99, "rev-vdW-DF2": -4.05, "r²SCAN+rVV10 with spin–orbit coupling": -3.99, "r²SCAN+rVV10 in the large cell": -4.0}, "above_the_valence_band_eV": {"HSE06": 2.43, "screened hybrid": 2.71, "r²SCAN+rVV10": 2.17, "rev-vdW-DF2": 2.11, "r²SCAN+rVV10 with spin–orbit coupling": 2.14, "r²SCAN+rVV10 in the large cell": 2.16}, "below_the_conduction_band_eV": {"HSE06": -0.21, "screened hybrid": 0.04, "r²SCAN+rVV10": -0.4, "rev-vdW-DF2": -0.38, "r²SCAN+rVV10 with spin–orbit coupling": -0.41, "r²SCAN+rVV10 in the large cell": -0.39}}], "agreement_of_the_methods": "HSE06, r²SCAN+rVV10 and rev-vdW-DF2 agree on the sign of the formation energy from the elements, and span 0.40 eV, or 7% of the largest. HSE06, screened hybrid, r²SCAN+rVV10 and rev-vdW-DF2 agree on its charge at mid-gap. From the vacuum, the 4 functionals' (+1/0) levels span 0.07 eV, or 3% of HSE06's gap. From the vacuum, the 4 functionals' (0/-1) levels span 0.16 eV, or 7% of HSE06's gap. From the vacuum, the 4 functionals' (-1/-2) levels span 0.11 eV, or 5% of HSE06's gap.", "states": [{"charge": 1, "method": "HSE06", "net_spin_μB": 3, "structure": "One Cu lies 0.21 Å along the normal and 0.43 Å sideways from a site of Mo, with 5 S at 2.30 (×2) and 2.36 (×3) Å and 4 Mo at 2.86 (×2) and 3.26 (×2) Å. From it, that site's other neighbours are 1 S at 3.07 Å. One H lies 1.16 Å beyond the sheet's outer plane of atoms, leaning from its nearest atom, with 1 S at 1.35 Å. The Cu and the H are 4.41 Å apart.", "largest_moments_μB": ["Mo 0.41", "Mo 0.41", "Cu 0.41", "Mo 0.36", "Mo 0.36", "S 0.20", "S 0.20"], "Bader_charges_e": ["Cu +0.60", "H +0.03"], "one_electron_levels_in_the_gap_eV": {"HSE06": ["0.11: up, filled, 64% on Mo, 34% on S", "0.20: up, filled, 59% on Mo, 37% on S", "1.05: up, empty, 56% on Mo, 36% on S, 8% on Cu", "2.03: up, empty, 78% on Mo, 22% on S", "1.21: down, empty, 61% on Mo, 34% on S, 5% on Cu", "1.24: down, empty, 47% on Mo, 42% on S, 10% on Cu", "1.45: down, empty, 64% on Mo, 32% on S", "1.53: down, empty, 63% on S, 27% on Cu, 10% on Mo"], "r²SCAN+rVV10 with spin–orbit coupling": ["0.00: filled", "0.13: filled", "0.21: filled", "0.59: empty", "0.69: empty", "0.78: empty", "0.88 (×2): empty", "1.56: empty"]}, "charge_correction_eV": 0.77, "nearest_atoms": ["Cu 1.40 0.81 -0.20", "H -1.40 -0.81 2.79", "S -0.62 -0.36 1.78", "S -0.44 -0.25 -1.24", "S 1.01 2.57 -1.63", "S 2.73 -0.41 -1.63", "S 2.63 -0.33 1.45", "S 1.03 2.45 1.45", "S -2.16 -3.10 1.64", "S -3.77 -0.32 1.64", "Mo 4.24 0.54 -0.07", "Mo 2.59 3.40 -0.07", "Mo -2.18 0.60 0.14", "Mo -0.57 -2.19 0.13", "Mo -0.58 3.40 -0.01", "Mo 2.65 -2.20 -0.01", "S 4.18 2.41 -1.60", "S 1.08 -3.07 1.59", "S -2.12 2.47 1.59", "S 4.15 2.40 1.47"], "next_states_found": [{"higher_by_eV": {"HSE06": 0.03}, "net_spin_μB": 1, "structure": "One Cu lies 0.21 Å along the normal and 0.45 Å sideways from a site of Mo, with 5 S at 2.30 (×2), 2.34 (×2) and 2.36 Å and 4 Mo at 2.84 (×2), 3.26 and 3.28 Å. From it, that site's other neighbours are 1 S at 3.09 Å. One H lies 1.17 Å beyond the sheet's outer plane of atoms, leaning from its nearest atom, with 1 S at 1.35 Å. The Cu and the H are 4.43 Å apart. Its moments are opposed (a broken-symmetry state), so this isn't a true gap between multiplets."}]}, {"charge": 0, "method": "HSE06", "net_spin_μB": 4, "structure": "One Cu lies 0.20 Å along the normal and 0.43 Å sideways from a site of Mo, with 5 S at 2.29 (×2), 2.34 (×2) and 2.42 Å and 4 Mo at 2.86 (×2) and 3.24 (×2) Å. From it, that site's other neighbours are 1 S at 3.07 Å. One H lies 1.14 Å beyond the sheet's outer plane of atoms, leaning from its nearest atom, with 1 S at 1.35 Å. The Cu and the H are 4.42 Å apart.", "largest_moments_μB": ["Cu 0.53", "Mo 0.46", "Mo 0.46", "Mo 0.33", "Mo 0.33", "Mo 0.28", "Mo 0.28"], "Bader_charges_e": ["Cu +0.62", "H +0.01"], "one_electron_levels_in_the_gap_eV": {"HSE06": ["0.06: up, filled, 68% on S, 19% on Mo, 13% on Cu", "0.24: up, filled, 54% on Mo, 42% on S", "0.35: up, filled, 58% on Mo, 37% on S", "0.50: up, filled, 54% on Mo, 38% on S, 8% on Cu", "2.04: up, empty, 77% on Mo, 22% on S", "1.45: down, empty, 62% on Mo, 34% on S", "1.54: down, empty, 53% on Mo, 40% on S, 7% on Cu", "1.68: down, empty, 62% on Mo, 31% on S, 7% on Cu", "1.95: down, empty, 61% on S, 30% on Cu, 9% on Mo"], "r²SCAN+rVV10 with spin–orbit coupling": ["0.17: filled", "0.33: filled", "0.36: filled", "0.52: filled", "0.92: empty", "1.04: empty", "1.15: empty", "1.23: empty", "1.59: empty"]}, "nearest_atoms": ["Cu 1.42 0.82 -0.20", "H -1.42 -0.82 2.76", "S -0.63 -0.37 1.76", "S -0.47 -0.27 -1.25", "S 1.04 2.56 -1.64", "S 2.74 -0.38 -1.64", "S 1.05 2.44 1.46", "S 2.64 -0.31 1.46", "S -3.77 -0.32 1.63", "S -2.17 -3.10 1.63", "Mo 2.64 3.40 -0.07", "Mo 4.27 0.59 -0.07", "Mo -2.20 0.58 0.12", "Mo -0.59 -2.19 0.12", "Mo -0.54 3.40 -0.02", "Mo 2.67 -2.17 -0.02", "S 4.22 2.43 -1.60", "S -2.09 2.46 1.58", "S 1.09 -3.04 1.58", "S 4.19 2.42 1.48"], "next_states_found": [{"higher_by_eV": {"HSE06": 0.08}, "net_spin_μB": 2, "structure": "One Cu lies 0.20 Å along the normal and 0.46 Å sideways from a site of Mo, with 5 S at 2.30 (×2), 2.33 (×2) and 2.43 Å and 4 Mo at 2.83, 2.85, 3.24 and 3.27 Å. From it, that site's other neighbours are 1 S at 3.09 Å. One H lies 1.14 Å beyond the sheet's outer plane of atoms, leaning from its nearest atom, with 1 S at 1.35 Å. The Cu and the H are 4.43 Å apart. Its moments are opposed (a broken-symmetry state), so this isn't a true gap between multiplets."}, {"higher_by_eV": {"HSE06": 0.15}, "net_spin_μB": 4, "structure": "One Cu lies 0.23 Å along the normal and 0.44 Å sideways from a site of Mo, with 5 S at 2.29 (×2), 2.36 (×2) and 2.40 Å and 4 Mo at 2.85 (×2) and 3.25 (×2) Å. From it, that site's other neighbours are 1 S at 3.38 Å. One H lies 1.74 Å along the normal and 0.83 Å sideways from a site of Mo, with 1 S at 1.35 Å. The Cu and the H are 2.37 Å apart."}]}, {"charge": -1, "method": "HSE06", "net_spin_μB": 3, "structure": "One Cu lies 0.19 Å along the normal and 0.48 Å sideways from a site of Mo, with 5 S at 2.29 (×2), 2.32 (×2) and 2.43 Å and 4 Mo at 2.82, 2.84, 3.21 and 3.33 Å. From it, that site's other neighbours are 1 S at 3.06 Å. One H lies 1.12 Å beyond the sheet's outer plane of atoms, leaning from its nearest atom, with 1 S at 1.35 Å. The Cu and the H are 4.40 Å apart.", "largest_moments_μB": ["Cu 0.51", "Mo 0.38", "Mo 0.37", "Mo 0.30", "Mo 0.24", "S 0.22", "S 0.21"], "Bader_charges_e": ["Cu +0.63", "H -0.01"], "one_electron_levels_in_the_gap_eV": {"HSE06": ["0.29: up, filled, 71% on S, 15% on Mo, 14% on Cu", "0.46: up, filled, 54% on Mo, 41% on S, 5% on Cu", "0.70: up, filled, 50% on Mo, 43% on S, 7% on Cu", "0.76: up, filled, 63% on Mo, 33% on S, 5% on Cu", "0.83: down, filled, 61% on Mo, 35% on S", "1.67: down, empty, 62% on Mo, 34% on S", "1.77: down, empty, 52% on Mo, 38% on S, 10% on Cu", "2.16: down, empty, 59% on S, 31% on Cu, 10% on Mo"], "r²SCAN+rVV10 with spin–orbit coupling": ["0.41: filled", "0.55: filled", "0.71: filled", "0.75: filled", "0.78: filled", "1.13: empty", "1.29: empty", "1.42: empty"]}, "charge_correction_eV": 0.74, "nearest_atoms": ["Cu 1.40 0.86 -0.19", "H -1.40 -0.86 2.73", "S -0.61 -0.41 1.73", "S -0.46 -0.30 -1.25", "S 1.02 2.58 -1.65", "S 2.56 -0.33 1.44", "S 2.67 -0.42 -1.61", "S 1.03 2.45 1.46", "S -2.17 -3.14 1.62", "S -3.77 -0.36 1.62", "Mo 2.61 3.40 -0.07", "Mo 4.23 0.53 -0.06", "Mo -2.19 0.53 0.10", "Mo -0.56 -2.26 0.11", "Mo -0.56 3.38 -0.03", "Mo 2.60 -2.25 0.00", "S 4.18 2.38 -1.59", "S -2.10 2.41 1.56", "S 1.06 -3.13 1.60", "S 4.15 2.38 1.47"], "next_states_found": [{"higher_by_eV": {"HSE06": 0.06}, "net_spin_μB": 1, "structure": "One Cu lies 0.17 Å along the normal and 0.51 Å sideways from a site of Mo, with 5 S at 2.29 (×2), 2.31 (×2) and 2.46 Å and 4 Mo at 2.80, 2.82, 3.24 and 3.31 Å. From it, that site's other neighbours are 1 S at 3.07 Å. One H lies 1.12 Å beyond the sheet's outer plane of atoms, leaning from its nearest atom, with 1 S at 1.35 Å. The Cu and the H are 4.41 Å apart. Its moments are opposed (a broken-symmetry state), so this isn't a true gap between multiplets."}, {"higher_by_eV": {"HSE06": 0.16}, "net_spin_μB": 3, "structure": "One Cu lies 0.22 Å along the normal and 0.49 Å sideways from a site of Mo, with 5 S at 2.28 (×2), 2.34 (×2) and 2.41 Å and 4 Mo at 2.81, 2.84, 3.21 and 3.34 Å. From it, that site's other neighbours are 1 S at 3.37 Å. One H lies 1.70 Å along the normal and 0.80 Å sideways from a site of Mo, with 1 S at 1.35 Å. The Cu and the H are 2.34 Å apart."}]}, {"charge": -2, "method": "HSE06", "net_spin_μB": 2, "structure": "One Cu lies 0.20 Å along the normal and 0.50 Å sideways from a site of Mo, with 5 S at 2.29 (×2), 2.31 (×2) and 2.41 Å and 4 Mo at 2.81 (×2) and 3.30 (×2) Å. From it, that site's other neighbours are 1 S at 3.05 Å. One H lies 1.10 Å beyond the sheet's outer plane of atoms, leaning from its nearest atom, with 1 S at 1.35 Å. The Cu and the H are 4.39 Å apart.", "largest_moments_μB": ["Cu 0.50", "Mo 0.25", "Mo 0.25", "S 0.18", "S 0.18", "S 0.18", "S 0.18"], "Bader_charges_e": ["Cu +0.65", "H -0.03"], "one_electron_levels_in_the_gap_eV": {"HSE06": ["0.48: up, filled, 73% on S, 15% on Cu, 12% on Mo", "0.80: up, filled, 59% on Mo, 38% on S", "0.93: up, filled, 55% on Mo, 37% on S, 8% on Cu", "1.04: up, filled, 54% on Mo, 41% on S, 5% on Cu", "0.91: down, filled, 61% on Mo, 35% on S", "1.09: down, filled, 58% on Mo, 37% on S, 5% on Cu", "1.92: down, empty, 52% on Mo, 38% on S, 10% on Cu"], "r²SCAN+rVV10 with spin–orbit coupling": ["0.65: filled", "0.84 (×2): filled", "0.92: filled", "0.98: filled", "1.03: filled", "1.43: empty", "1.61: empty"]}, "charge_correction_eV": 3.02, "nearest_atoms": ["Cu 1.42 0.82 -0.21", "H -1.42 -0.82 2.71", "S -0.63 -0.37 1.71", "S -0.46 -0.27 -1.25", "S 0.95 2.54 -1.64", "S 2.68 -0.45 -1.64", "S 0.98 2.39 1.43", "S 2.56 -0.35 1.42", "S -2.20 -3.12 1.62", "S -3.80 -0.34 1.62", "Mo 4.21 0.52 -0.08", "Mo 2.55 3.39 -0.07", "Mo -2.23 0.60 0.11", "Mo -0.60 -2.23 0.11", "Mo -0.66 3.38 -0.02", "Mo 2.60 -2.26 -0.02", "S 4.12 2.38 -1.59", "S 4.10 2.37 1.46", "S -2.17 2.45 1.58", "S 1.03 -3.10 1.58"], "next_states_found": [{"higher_by_eV": {"HSE06": 0.12}, "net_spin_μB": 0, "structure": "One Cu lies 0.20 Å along the normal and 0.50 Å sideways from a site of Mo, with 5 S at 2.29 (×2), 2.31 (×2) and 2.43 Å and 4 Mo at 2.82 (×2) and 3.30 (×2) Å. From it, that site's other neighbours are 1 S at 3.04 Å. One H lies 1.10 Å beyond the sheet's outer plane of atoms, leaning from its nearest atom, with 1 S at 1.35 Å. The Cu and the H are 4.38 Å apart. Its moments are opposed (a broken-symmetry state), so this isn't a true gap between multiplets."}, {"higher_by_eV": {"HSE06": 0.25}, "net_spin_μB": 0, "structure": "One Cu lies 0.36 Å along the normal and 0.48 Å sideways from a site of Mo, with 5 S at 2.21, 2.27, 2.32, 2.37 and 2.66 Å and 4 Mo at 2.79, 2.83, 3.30 and 3.36 Å. From it, that site's other neighbours are 1 S at 3.08 Å. One H lies 1.09 Å beyond the sheet's outer plane of atoms, leaning from its nearest atom, with 1 S at 1.35 Å. The Cu and the H are 4.43 Å apart."}]}], "lowest_neutral_shapes_of_the_search": [{"method": "r²SCAN+rVV10, roughly, in the small cell", "above_the_lowest_eV": 0.0, "net_spin_μB": 4, "structure": "One Cu lies 0.23 Å along the normal and 0.42 Å sideways from a site of Mo, with 5 S at 2.29 (×2), 2.35 (×2) and 2.38 Å and 4 Mo at 2.87 (×2) and 3.26 (×2) Å. From it, that site's other neighbours are 1 S at 3.10 Å. One H lies 1.16 Å beyond the sheet's outer plane of atoms, leaning from its nearest atom, with 1 S at 1.35 Å. The Cu and the H are 4.44 Å apart."}, {"method": "r²SCAN+rVV10, roughly, in the small cell", "above_the_lowest_eV": 0.14, "net_spin_μB": 4, "structure": "One Cu lies 0.25 Å along the normal and 0.45 Å sideways from a site of Mo, with 5 S at 2.29 (×2), 2.35 (×2) and 2.37 Å and 4 Mo at 2.84 (×2) and 3.25 (×2) Å. From it, that site's other neighbours are 1 S at 3.43 Å. One H lies 1.74 Å along the normal and 0.85 Å sideways from a site of Mo, with 1 S at 1.35 Å. The Cu and the H are 2.40 Å apart."}, {"method": "r²SCAN+rVV10, roughly, in the small cell", "above_the_lowest_eV": 0.29, "net_spin_μB": 2, "structure": "One Cu lies 0.50 Å along the normal and 0.40 Å sideways from a site of Mo, with 4 S at 2.23 (×2), 2.27 and 2.36 Å and 3 Mo at 2.82, 3.02 and 3.10 Å. From it, that site's other neighbours are 2 S at 2.92 and 3.43 Å. One H lies 1.63 Å along the normal and 0.77 Å sideways from a site of Mo, with 1 S at 1.36 Å. The Cu and the H are 2.46 Å apart."}, {"method": "r²SCAN+rVV10, roughly, in the small cell", "above_the_lowest_eV": 0.34, "net_spin_μB": 0, "structure": "One Cu lies 0.49 Å along the normal and 0.44 Å sideways from a site of Mo, with 4 S at 2.21, 2.25, 2.27 and 2.31 Å and 4 Mo at 2.87 (×2) and 3.26 (×2) Å. From it, that site's other neighbours are 2 S at 3.07 and 3.10 Å. One H lies 1.11 Å beyond the sheet's outer plane of atoms, leaning from its nearest atom, with 1 S at 1.35 Å. The Cu and the H are 4.41 Å apart."}], "run_times": ["r²SCAN+rVV10 single point in our DFT code (48 atoms): 16 s on 4 vCPUs (AMD EPYC).", "r²SCAN+rVV10 rough relaxations of the search, up to eight in turn, in our DFT code, 22 runs (49 atoms): 86 to 1,220 s each on 4 vCPUs (AMD EPYC 9755).", "relaxations with a learned potential, and not DFT (49 atoms): 7 s on one shared H100.", "r²SCAN+rVV10 single point in our DFT code, 7 runs (108 to 109 atoms): 28 to 154 s each on 16 vCPUs (AMD EPYC, AMD EPYC 9755, Intel Xeon 6975P-C).", "r²SCAN+rVV10 relaxation in our DFT code, 18 runs (109 atoms): 109 to 366 s each on 16 vCPUs (AMD EPYC 9755, Intel Xeon 6975P-C, Intel Xeon Platinum 8488C).", "HSE06 single point in our DFT code (108 atoms): 13 s on one H200.", "HSE06 relaxation in our DFT code, 18 runs (109 atoms): 15 to 49 s each on one H100.", "HSE06 search for a lower electronic state in our DFT code, 5 runs (109 atoms): 41 to 61 s each on one H100.", "r²SCAN+rVV10 search for a lower electronic state in our DFT code, 7 runs (109 atoms): 356 to 1,712 s each on 16 vCPUs (AMD EPYC 9755, Intel Xeon 6975P-C).", "screened hybrid single point in our DFT code (108 atoms): 24 s on one H200.", "screened hybrid single point with a search for a lower electronic state in our DFT code, 5 runs (109 atoms): 97 to 125 s each on one H100.", "rev-vdW-DF2 single point in our DFT code (108 atoms): 30 s on 16 vCPUs (AMD EPYC).", "rev-vdW-DF2 relaxation with a search for a lower electronic state in our DFT code, 5 runs (109 atoms): 230 to 471 s each on 16 vCPUs (AMD EPYC 9755, Intel Xeon 6975P-C).", "r²SCAN+rVV10 spin–orbit single point in our DFT code (108 atoms): 11 s on one H200.", "r²SCAN+rVV10 spin–orbit single point with a search for a lower electronic state in our DFT code, 5 runs (109 atoms): 40 to 62 s each on one H100.", "r²SCAN+rVV10 single point in our DFT code (243 atoms): 13 s on one H100.", "r²SCAN+rVV10 relaxation in our DFT code, 5 runs (244 atoms): 26 to 58 s each on one H100."]}